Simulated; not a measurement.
{"formula": "Co2PdGe2", "space_group": "P4/mbm", "property": "orbital make-up of the electronic states", "method": {"name": "r²SCAN, with Löwdin's projections of the states", "program": "our DFT code", "known_error": "In our tests on 61 crystals, our DFT code and VASP agreed within 0.05 eV on a centre and 1 point on a share nine times in ten, but another choice of orbitals often changes a share by 10 to 60% of itself, and typically moves a centre by 0.1 eV, or by 0.3 for an early metal's d and 0.7 for a metal's p."}, "notes": ["Our DFT code projects the states on free atoms' orbitals, made orthogonal by Löwdin's method, and our own script averages over energy, so counts and shares are approximate.", "A shell's centre is the mean energy of the middle 80% of its filled states, over all its element's atoms, and its marks are the means around their 10% and 90% points. Its count includes its share of the bonds, so a formally empty shell has one too.", "Energies are from the Fermi level, and states are counted down to −12 eV, or −17 for Ge 4s and Ge 4p. A shell may have gaps between its marks, so its centre is a mean and needn't be a level. Weight in a distant band can pull a mark far out, and the centre too.", "Densities of states are of both spins, and are converged to about 5%, except beside narrow peaks and in dips. Those at the Fermi level are averaged over about 0.1 eV, so beside a steep edge they take in its tail.", "The rest of the states lies in shells that aren't named, such as most elements' outer s, or in no orbital, as between the atoms. Most metals' empty p shells aren't projected on, so their neighbours' counts and shares take in part of that weight.", "The remaining notes are on the crystal's structure and ground state.", "r²SCAN puts the magnetic metals Cr, Fe and Co too low in energy beside many of their compounds, so one that has been made can seem unstable, most of all where that element is among its competing phases.", "r²SCAN can give a metal moments that are too large, or that the real one lacks, and can choose the wrong order."], "structure": {"cell": {"a": 6.799, "c": 2.756}, "sites": [["Co", "4g", 0.1401, 0.6401, 0], ["Pd", "2b", 0, 0, 0.5], ["Ge", "4h", 0.3458, 0.8458, 0.5]], "relaxed_in": "r²SCAN", "starting_structure": "a calculated one from the Alexandria database"}, "values": {"filled_shells": {"Co 3d": {"electrons_per_atom": 8.0, "centre_eV": -1.72, "lower_mark_eV": -4.0, "upper_mark_eV": -0.5}, "Pd 4d": {"electrons_per_atom": 9.3, "centre_eV": -3.15, "lower_mark_eV": -5.0, "upper_mark_eV": -1.1}, "Ge 4s": {"electrons_per_atom": 1.4, "centre_eV": -9.76, "lower_mark_eV": -12.2, "upper_mark_eV": -4.8}, "Ge 4p": {"electrons_per_atom": 2.9, "centre_eV": -4.57, "lower_mark_eV": -8.5, "upper_mark_eV": -1.5}}, "states_at_the_fermi_level_per_eV_per_atom": 0.48, "mean_states_per_eV_per_atom_in_ranges_from_the_fermi_level": {"−1.5 to 0 eV": 1.4, "−0.3 to 0 eV": 0.68, "0 to 0.3 eV": 0.41, "0 to 1.5 eV": 0.36}, "shares_at_the_fermi_level_percent": {"Co 3d": 65, "Ge 4p": 14, "Pd 4d": 13, "Ge 4s": 2, "the rest": 6}, "states_at_the_fermi_level_per_eV_per_atom_of_its_element": {"Co 3d": 0.79, "Pd 4d": 0.31, "Ge 4s": 0.026, "Ge 4p": 0.17}}, "ground_state": {"method": "r²SCAN", "program": "our DFT code", "energy_above_hull_meV_per_atom": 141, "magnetic_order": "antiferromagnetic"}, "notes_on_the_results": {"notes": ["Within 1.5 eV of the Fermi level the density of states, per eV and atom and averaged over about 0.1 eV, is highest (2.09) at −1.15 eV. It stays above half of that from −2.33 to −0.43 eV, which reaches beyond those 1.5 eV. Within 1.5 eV of the Fermi level it is lowest (0.26) at +1.15 eV."]}, "run_times": {"this_property": ["Our DFT code, r²SCAN single point with density of states (10 atoms, 468 k-points, 2,400-point k-mesh for the density of states, spin-polarised): 1.7 min on 16 vCPUs (AMD EPYC)."]}}